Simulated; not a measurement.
{"formula": "Pa2I8Cl", "space_group": "C2/m", "property": "refractive index and optical absorption", "method": {"name": "r²SCAN+rVV10 by independent particles, moved to HSE06's gap, without excitons, local fields, phonons or spin–orbit coupling", "program": "dft", "known_error": "We have no test on magnets, and in our tests on 54 other crystals with direct gaps over 1.2 eV, it missed the refractive index measured below the gap by 3% on average."}, "notes": ["Spin–orbit coupling, which is left out, splits a partly filled f shell, and may change the gap and this spectrum markedly.", "The onsets share the error of HSE06's gap. We have no test on such magnets, and in our tests on four magnetic dioxides of actinides HSE06 missed the measured gap by 0.3 eV on average.", "Coordinates of k are in the reciprocal axes of the conventional cell.", "The remaining notes are on the crystal's structure and ground state.", "Few compounds of Pa have been made, so a missing competing phase is likelier than usual.", "A partly filled 5f shell has several states in r²SCAN, and a calculation can end in one that is up to 0.1 eV per atom above the lowest, with another gap and another ranking of the magnetic orders.", "r²SCAN puts the filled 5f levels of protactinium too high and the empty ones too low, so the real gap may be much wider than r²SCAN's, as it was by 1.5 to 2 eV in our tests of three dioxides.", "r²SCAN+rVV10 can choose the wrong magnetic order, or give one to a crystal that really has none."], "caution": "Some of these results are doubtful; see the notes after them.", "structure": {"cell": {"a": 9.587, "b": 13.037, "c": 8.725, "beta": 93.4}, "sites": [["Pa", "4i", 0.1154, 0, 0.2887], ["I", "4i", 0.196, 0, 0.63], ["I", "4i", 0.401, 0, 0.2021], ["I", "8j", 0.1028, 0.2224, 0.2815], ["Cl", "2a", 0, 0, 0]], "relaxed_in": "r²SCAN+rVV10", "starting_structure": "a calculated one from the Open Quantum Materials Database"}, "values": {"refractive_index_at_long_wavelengths": 2.31, "electronic_permittivity": 5.42, "refractive_index_at_589_nm": 2.3, "refractive_index_at_589_nm_by_polarisation": {"nearly perpendicular to the ab plane": 2.0, "at 8° from a": 2.34, "along b": 2.56}, "birefringence_at_long_wavelengths": 0.653, "birefringence_at_589_nm": 0.555, "abbe_number": null, "onset_of_direct_absorption_at_1_per_μm_eV": 0.77, "onset_above_band_gap_eV": 0.0, "onset_of_direct_absorption_at_10_per_μm_eV": 1.08, "direct_absorption_at_589_nm_per_μm": 0.42, "efficiency_of_an_ideal_solar_cell_0.5_μm_thick_by_direct_absorption_percent": 16.0}, "ground_state": {"method": "r²SCAN+rVV10", "program": "dft", "energy_above_hull_meV_per_atom": 72, "magnetic_order": "ferromagnetic", "kind_of_order_is_decided_in_this_method": false}, "notes_on_the_results": {"notes": ["Every transition is moved up by 0.39 eV, which makes the least direct gap 0.77 eV, as in HSE06. That is also its band gap.", "The transition across r²SCAN+rVV10's least direct gap, at the zone-boundary point k = (0, 1, 0.5), is weak: its Kane energy 2|p|²/m is 0.12 eV, as a mean over polarisations. No transition at that point up to 3.0 eV higher has a mean Kane energy of 1 eV.", "Some polarisation reaches 1 per μm at 0.77 eV, but from 1.89 to 2.10 eV none does, and only at 2.40 eV do they all. The first polarisation lies at 28° from c and the last at 21° from c, 49° apart. In between, the strongest absorption falls back to 0.06 per μm, at 1.24 eV.", "Up to 8 eV, the mean ε₂, smoothed by 0.1 eV, has peaks of 3.9 at 0.9 eV, 3.2 at 3.0 eV and 5.1 at 4.9 eV.", "Light of 589 nm lies above the direct gap, so the index there is the real part of a complex one, which we haven't tested and which can change fast with the wavelength. The mean index rises by 0.4461 from 656 to 486 nm, for an Abbe number of 2.9, which doesn't count, since the crystal absorbs at or near those wavelengths.", "The mean indices, the absorption, its onsets and the efficiency are from n and k averaged over the three principal polarisations, whose permittivities are the eigenvalues of the complex tensor. The electronic permittivity is the mean of those eigenvalues in the static limit, and so needn't be the mean index squared. At 589 nm the three polarisations have indices of 2.00, 2.34 and 2.56, and coefficients 4πk/λ of 0.31, 0.66 and 0.28 per μm. The onsets that are given for single polarisations are for linear ones, which needn't be these. Where the polarisations differ much, a real film or powder can be far from their mean, depending on its grains' size and orientation.", "Sunlight (AM1.5G) offers 56.4 mA/cm² above the band gap of 0.77 eV, of which a film 500 nm thick on a mirror, with no reflection at its front, absorbs 36.3. With only the radiative loss of a perfect absorber with that gap, a film's efficiency would be 16.0%. That is as uncertain as the absorption near the edge.", "At photon energies where a polarisation has a negative ε₁ and an ε₂ under 0.05, it reflects light and hardly absorbs it, so its k counts as zero in the absorption, the onsets and the efficiency.", "The shift exceeds the gap that it corrects, so the strength of the absorption near the edge is uncertain. Where that absorption is strong, the index is uncertain too, even at long wavelengths. In a magnet one shift for all transitions is crude, and those within an ion's own shell, which colour many such crystals, are missing. Local fields would lower the index and the absorption most for light polarised perpendicular to its chains. With Pa, spin–orbit coupling could lower the edge by anything from almost nothing to about 1.2 eV, and no value from this spectrum is corrected for that. If p, d or f levels of Pa and I form a band edge, spin–orbit coupling mixes them, which can brighten a weak or forbidden transition, though not one that parity forbids, and can shrink the spread between polarisations. r²SCAN+rVV10 misplaces the f levels of Pa, so the transitions from or to them are unreliable.", "The remaining notes are on the crystal's structure and ground state.", "The ground state's moments on protactinium are the spins alone, without the orbital moments that spin–orbit coupling brings. The real moments on protactinium, and their order, may be quite different, or they may vanish.", "The magnetic order is undecided, since the lowest states are too close to rank with confidence."]}, "run_times": {"this_property": ["HSE06 single point with band energies (11 atoms, 18 k-points, bands at 7 k-points, spin-polarised): 15 min on 16 vCPUs (Intel Xeon).", "HSE06 single point with band energies (11 atoms, 18 k-points, bands at 7 k-points, spin-polarised): 9.8 min on 32 vCPUs (Intel Xeon).", "PBEsol+U single point, 2 runs (11 atoms, 8 k-points, spin-polarised): 21 to 63 s each on 4 vCPUs (Intel Xeon).", "PBEsol+U search for the lowest filling of the orbitals (11 atoms, 8 k-points, spin-polarised, light settings): 4.8 min on 4 vCPUs (Intel Xeon).", "r²SCAN+rVV10 single point with independent-particle optics, 2 runs (11 atoms, 72 k-points, spin-polarised): 37 s (1 k-point for the optics, 41 empty bands) and 15 min (113 empty bands, k·p interpolation between the k-points) on 16 vCPUs.", "Together these used 14 vCPU-hours."]}}